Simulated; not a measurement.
{"formula": "CrFeCoNi", "space_group": "Pm", "property": "electric field gradients and quadrupole couplings", "method": {"name": "r²SCAN", "program": "our DFT code", "known_error": "In our tests on 74 crystals, none a known magnet or with a U, 83 quadrupole couplings lay typically 10% from the measured ones, but small ones can be far off, and in four salts with nearly degenerate d orbitals Fe's Mössbauer splittings were mostly 1.6 to 3 times too large."}, "notes": ["The gradients are for atoms at rest. Vzz is the tensor's principal value of largest size. A coupling is the size of eQVzz/h, for the isotope's tabulated quadrupole moment Q (Stone, IAEA, INDC(NDS)-0833, 2021). A site's number counts its element's sites in the structure's order.", "The gradients are those of the magnetic state, whose order, uneven filling of the orbitals or slight distortion can give a site a gradient or an asymmetry that the structure's symmetry forbids. Where it makes a site's atoms differ, the largest is given. An NQR line leaves out the hyperfine field of that order, which would split it.", "The remaining notes are on the crystal's structure and ground state.", "r²SCAN puts the magnetic metals Cr, Fe and Co too low in energy beside many of their compounds, so one that has been made can seem unstable, most of all where that element is among its competing phases.", "r²SCAN can give a metal moments that are too large, or that the real one lacks, and can choose the wrong order."], "caution": "Some of these results are doubtful; see the notes after them.", "values": {"sites": {"Cr1": {"Vzz_1e21_V_per_m2": 0.17, "asymmetry": 0.78, "isotope": "53Cr", "quadrupole_coupling_size_MHz": 0.604, "highest_NQR_line_MHz": 0.331}, "Cr2": {"Vzz_1e21_V_per_m2": 1.42, "asymmetry": 0.26, "isotope": "53Cr", "quadrupole_coupling_size_MHz": 5.15, "highest_NQR_line_MHz": 2.6}, "Fe1": {"Vzz_1e21_V_per_m2": 1.1, "asymmetry": 0.81}, "Fe2": {"Vzz_1e21_V_per_m2": 2.34, "asymmetry": 0.62}, "Co1": {"Vzz_1e21_V_per_m2": -1.53, "asymmetry": 0.76, "Vzz_axis": "along c (towards a neighbouring Fe)", "isotope": "59Co", "quadrupole_coupling_size_MHz": 15.5, "highest_NQR_line_MHz": 3.12}, "Co2": {"Vzz_1e21_V_per_m2": -1.32, "asymmetry": 0.55, "Vzz_axis": "along its bonds to Co and Fe", "isotope": "59Co", "quadrupole_coupling_size_MHz": 13.4, "highest_NQR_line_MHz": 2.79}, "Ni1": {"Vzz_1e21_V_per_m2": 2.94, "asymmetry": 0.83, "isotope": "61Ni", "quadrupole_coupling_size_MHz": 11.5, "highest_NQR_line_MHz": 6.39}, "Ni2": {"Vzz_1e21_V_per_m2": -1.39, "asymmetry": 0.7, "isotope": "61Ni", "quadrupole_coupling_size_MHz": 5.43, "highest_NQR_line_MHz": 2.93}}}, "structure": {"cell": {"a": 4.443, "b": 4.093, "c": 5.042, "beta": 89.91}, "sites": [["Cr", "1a", 0, 0, 0], ["Cr", "1b", 0.3129, 0.5, 0.5197], ["Fe", "1a", 0.4843, 0, 0.2682], ["Fe", "1b", 0.8267, 0.5, 0.2625], ["Co", "1a", 0.495, 0, 0.7639], ["Co", "1a", 0.9684, 0, 0.5139], ["Ni", "1b", 0.3308, 0.5, 0.0113], ["Ni", "1b", 0.8129, 0.5, 0.7633]], "relaxed_in": "r²SCAN", "starting_structure": "a calculated one from the Alexandria database"}, "ground_state": {"method": "r²SCAN", "program": "our DFT code", "energy_above_hull_meV_per_atom": 219, "magnetic_order": "ferrimagnetic"}, "notes_on_the_results": {"notes": ["By Löwdin's projections, Co1's d orbitals hold 7.78 electrons, and dxy + dx²−y² − (dxz + dyz)/2 − dz² is −0.05, with z along the axis of Vzz; Co2's d orbitals hold 7.83 electrons, and dxy + dx²−y² − (dxz + dyz)/2 − dz² is −0.03, with z along the axis of Vzz. These counts move charge from anions to cations, so they compare only between sites with like neighbours, and to about 0.03 electron. A positive imbalance makes Vzz more positive, but uneven p orbitals, which aren't counted, often outweigh it.", "The gradient at Ni1 and Ni2 is less sure than the known error says. In our repeats of gradients over 0.3 × 10²¹ V/m² that passed our other checks, our DFT code's and VASP's sizes differed by over a quarter at 17 of 48 sites of Ni and 12 of 44 of Ir, against 4% of all others.", "At Cr1, Cr2, Fe1, Fe2, Ni1 and Ni2, a coarser mesh of k-points may change the gradient by up to a quarter, or by 0.04 × 10²¹ V/m² where it is small.", "Where the asymmetry is near 1, Vzz's sign and axis say little."]}, "run_times": {"this_property": ["Our DFT code, r²SCAN single point with electric field gradients, 2 runs (8 atoms, spin-polarised): 2.5 min (1,980 k-points) and 7.1 min (4,160 k-points) on 16 vCPUs.", "Our DFT code, r²SCAN single point (8 atoms, 896 k-points, spin-polarised): 96 s on 16 vCPUs (AMD EPYC).", "Together these used 3.0 vCPU-hours."]}}